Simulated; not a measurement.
{"formula": "CaS", "space_group": "Fm-3m", "property": "relaxed structure and ground state", "method": {"name": "LAK", "program": "VASP 6.6.1", "in_general": "The crystal is relaxed with density functional theory in VASP, a plane-wave PAW code, using LAK, a meta-GGA functional, with spin. DFT starts from a learned potential's guess (PET-MAD or PET-OMat) where that lies near the starting structure, and from the starting structure too where the guess goes far. A few collinear magnetic orders are tried wherever a moment survives, and the relaxation keeps the starting symmetry unless such an order lowers it. All this is at 0 K, for perfectly ordered crystals, without zero-point energy, spin–orbit coupling, a Hubbard U or long-range dispersion forces. VASP gives the energies, forces and stresses, and our own optimiser moves the atoms and the cell, with the stress corrected for the finite cutoff."}, "structure": {"cell": {"a": 5.719}, "sites": [["Ca", "4a", 0, 0, 0], ["S", "4b", 0.5, 0.5, 0.5]], "relaxed_in": "LAK", "starting_structure": "a measured one from the Crystallography Open Database", "before_relaxation": {"space_group": "Fm-3m", "cell": {"a": 5.69}, "sites": [["Ca", "4a", 0, 0, 0], ["S", "4b", 0.5, 0.5, 0.5]]}}, "values": {"volume_Å3_per_atom": 23.38, "density_g_per_cm3": 2.56, "formation_energy_eV_per_atom": -2.448, "band_gap_eV": 3.12, "least_direct_gap_eV": 3.92, "magnetic_order": "none"}, "measured": ["Measured at an unlisted temperature: a = 5.690 Å (Wyckoff, Crystal Structures, volume 1, 1963; COD 9008606). The relaxed volume is 1.5% larger."], "notes_on_the_results": {"notes": ["Relaxed CaS: space group Fm-3m, 2 atoms in the primitive cell, 23.38 Å³ per atom, 2.56 g/cm³", "Neighbours: Ca has 6 S at 2.86 Å [CaS₆ octahedron]. S has 6 Ca at 2.86 Å.", "Formation energy: −2.448 eV per atom, from fcc Ca (space group Fm-3m) and orthorhombic S₈ (space group Fddd).", "Magnetism: no moments survive from a start with parallel spins.", "Band gap (LAK): 3.12 eV, indirect, from Γ to X. The least direct gap is 3.92 eV, at X."]}, "run_times": {"this_calculation": ["VASP, LAK single point, 2 runs (2 atoms): 19 s (432 k-points) and 20 s (5×5×5 k-mesh, spin-polarised, light settings) on 4 vCPUs (Intel Xeon).", "The learned potential PET-OMat, finite-difference Hessian to precondition DFT's relaxation (2 atoms): 13 s on 4 vCPUs (AMD EPYC).", "VASP, LAK relaxation (2 atoms, 5×5×5 k-mesh, 3 steps): 40 s on 4 vCPUs (Intel Xeon).", "VASP, LAK single point with band energies (2 atoms, 6×6×6 k-mesh, bands at 56 k-points): 38 s on 4 vCPUs (Intel Xeon).", "Together these used 8.7 vCPU-minutes."]}}